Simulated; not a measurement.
{"title": "A matched pair for the selective deposition of Mo: MoO₂Cl₂, with SiMe₂(NMe₂)₂ as the inhibitor, on W(110) and on HfO₂", "precursor": "MoO₂Cl₂ [dichlorodioxomolybdenum]", "inhibitor": "SiMe₂(NMe₂)₂ [bis(dimethylamino)dimethylsilane]", "co-reactant": "H₂ [hydrogen]", "series": ["Selective deposition: MoO₂Cl₂ [dichlorodioxomolybdenum], after SiMe₂(NMe₂)₂ [bis(dimethylamino)dimethylsilane], on two surfaces. The first is each member in turn, and the second is amorphous HfO₂ with 6.7 OH per nm²", "Selective deposition: MoO₂Cl₂ [dichlorodioxomolybdenum], after each inhibitor, on two surfaces. The first is bare W(110), and the second is amorphous HfO₂ with 6.7 OH per nm²"], "method": "Plane-wave PAW DFT, on periodic slabs. Learned potentials quenched any glass and proposed the poses and paths, and r²SCAN+rVV10 refined the lowest, so it gives the structures, bond lengths and charges. The other functionals' energies are single points on those structures, with hybrids only where the slab has a gap. A lower pose or path may exist, and only a few sorts of first reaction were searched. On a layer those were up to three sorts at what is left of the surface, and one attack on the inhibitor.", "known_errors": "Such calculations failed our test of whether they predict a measured selectivity. A kinetic rule, which we fixed beforehand, turned their energies into a call of growth on one surface, on the other, or with no selectivity. It was right for 22 of 50 published cases (44%), where always saying “no selectivity” is right for 25. Of the 25 selective cases it got 6 and had 3 backwards, and it called 9 of the other 25 selective. Where all the functionals agreed it was right for 19 of 38. On 24 further cases it got 11, as does that same guess. This tests the slabs, the energies and that rule together, and says nothing of any one energy's accuracy. The simpler comparisons of rates that are given here weren't tested themselves, and neither they nor the methods' agreement should be read as a forecast of whether or where a film grows. Each surface is one small, ideal patch, which is taken to stay as it is. A rate is that of the most reactive site that was found, however scarce, so a face with few such sites can seem as reactive as one with many. Steps, grain boundaries, dirt, later reactions, the precursor's decomposition in the gas and the growth of nuclei are left out, so a ratio of first steps' rates isn't a film's selectivity. This method's transition states missed our check against measurements: r²SCAN+rVV10 put 18 of 19, mostly of small molecules on silicon and metals, lower against the gas than experiments do, and was off by 0.38 eV on average (76% of their mean size, or 3.7 decades in a rate at 250 °C), and rev-vdW-DF2 by 0.30 eV (59%). A second check judged r²SCAN+rVV10's mean errors by pass marks that we fixed beforehand. Its measurements are mostly of small molecules, and its desorptions mostly of weakly bound ones, near 200 K. The 55 free-energy barriers to desorption from metals were 22% off, mostly too high, which passes, but is no better than guessing one value for all (rev-vdW-DF2 was 30% off, mostly too low, and misses). Without Au and Ag r²SCAN+rVV10's error is 32%, which would miss. The 31 on bare oxides and graphite were 18% off, which passes (rev-vdW-DF2 was 29% off, and misses). The 20 prefactors of desorption were 1.5 decades off, mostly too high, which only just passes, but is no better than guessing one value for all. The 16 free-energy barriers to a first reaction on metals were 26% off, mostly too low, which misses (rev-vdW-DF2 was 26% off, mostly too low, and misses). The 14 free-energy barriers to a layer's decomposition on metals were 51% off, mostly too high, which misses, and is no better than guessing one value for all (rev-vdW-DF2 was 50% off, and misses). The worst was four times too high, in a perfect layer that left its fragments no free site, and 3 more layers gave no value. The 10 chances that a precursor reacts at a collision were 4.2 decades off, too high in 8, which misses, and is no better than guessing one value for all (rev-vdW-DF2 was 4.0 decades off, too high in 8, and misses). About half of those references are our estimates from the dose that saturates a face, whereas the calculation is for its best site. The 12 chances that H₂ or CH₄ reacts at a collision with a metal were 1.6 decades off, too high in 12, which passes (rev-vdW-DF2 was 1.0 decades off, too high in 10, and passes). The 43 full layers' densities were 27% off, which misses. On metals the outcome was right for 42 of 43 molecules that react on heating, and 18 of 27 that leave whole, which misses. Another 5 of its slowest cases hadn't ended. No rate was checked for a precursor of Mo, Ru or Hf, on a native oxide, or for any precursor on a layer.", "definitions": "Energies are electronic ones, in eV, with no zero-point term. A binding energy, a top and a reaction energy count from the surface and the molecule apart, and are negative where they lie lower. A reaction's top is its highest saddle, or what stands in for one, and its products may lie higher still. Its barrier is that top above the whole molecule's bound state, as it's given. No barrier was searched between that state and the gas or a path's start, so the desorption barrier is taken as the binding's size. A reaction's values are those of the site where its path was followed, and its product may lie lower at another. A table of the fastest reaction's rates takes each method's own fastest at each temperature. But on a layer each reaction's way in from the gas was followed too, and gives the top where it's the harder step. A layer's loss counts from the intact layer, with any co-reactant apart. It's that of one of the better-held molecules, so a weaker one may go sooner, and the last ones later. A method that has no value for it is given r²SCAN+rVV10's in the fates. Those and the uptakes are a freshly dosed layer's, before any co-reactant. A star marks what is bound to the surface, and ·H a molecule or ligand that has taken up a hydrogen.", "rates": {"about": "Rates are by transition-state theory, from each named method's energies on r²SCAN+rVV10's structures, with a value for each temperature. The spread is the range of the methods' logarithms. rev-vdW-DF2 and optB88-vdW are close kin, so their agreement shows little. Gases are ideal, with their translation, rigid rotation, symmetry number and spin. Calculated vibrations are r²SCAN+rVV10's harmonic ones, of the whole molecule and of the surface's light atoms that it engages. A small imaginary one counts as real, and any under 50 cm⁻¹ is raised to that. Vibrations from the clean face are r²SCAN+rVV10's harmonic ones for the same sort of state without the inhibitor, so they leave out any entropy that crowding takes. Estimated vibrations come from a rule of ours, which turns a gas's rigid motions into soft vibrations and is fitted to calculated ones, so their prefactors are only typical ones. On 919 calculated states, most of them outside that fit, it misses the free energy's thermal part by 12% on average (about 13-fold in a rate at 280 °C), and by far more with bulky ligands, so it's shifted to match a like calculated state where there is one. Every site is taken to cover 0.2 nm², to match the calculated one, to ignore its neighbours and to trap each molecule that strikes it while it's empty. Desorption follows from that by detailed balance. “At once” marks a constant over kT/h, about 10¹³ s⁻¹, where this theory fails and no spread is given. A reaction's rate is how fast an unreacted site is converted for good, if that were its only reaction. A product can fall back until its by-product leaves, or until a further step uses it up, which is assumed to take a second. Only the time that a site spends unreacted is counted, so a rate can exceed that step's. A reaction with no barrier, whose product lies below the bound molecule, is taken straight from the gas, with no wait as that molecule, so its rate is an upper limit. A layer's group that leaves as a molecule counts as lost only once it's in the gas. An H atom that splits off an arriving molecule on a metal is assumed not to return. The rate includes the wait for a molecule, so it can't exceed the collisions, and methods that all reach that limit may still differ on the barrier. Tunnelling, other conformers and a weakly bound molecule's free gliding are left out, so the spread isn't the whole error. These are single steps on an ideal face, and not rates of growth.", "celsius": [250, 400, 550], "pressures_Pa": {"precursor": 10, "inhibitor": 100, "co-reactant": 100}}, "surfaces": {"W(110)": {"is": "bare W(110)", "work_function_eV": {"r²SCAN+rVV10": 4.99}}, "HfO₂": {"is": "amorphous HfO₂ with 6.7 OH per nm²", "note": "This is one patch of 1.2 nm² of one glass, whose sites differ from each other and from other patches'.", "slab's_band_edges_from_the_vacuum_eV": {"r²SCAN+rVV10": {"highest_filled": -5.69, "lowest_empty": -1.4}, "HSE06-D3(BJ)": {"highest_filled": -6.39, "lowest_empty": -1.07}}}}, "precursor_on_the_clean_surfaces": {"W(110)": {"cell": "1.13 nm², 64 atoms before the gas, 3×3 k-points and 540 eV", "doubts": ["Some of these results are doubtful; see the notes after them."], "whole_molecule": {"held_by": "3 bonds between its Mo and the face's W, 2 bonds between its O and the face's W and 4 bonds between its Cl and the face's W", "shortest_distances_Å": {"its Mo to the face's W": 2.45, "its O to the face's W": 1.96, "its Cl to the face's W": 2.56}, "its_most_stretched_bond": "Mo–Cl, by 20%", "bader_charge_of_the_bound_molecule_e": -2.01, "binding_energy_eV": {"r²SCAN+rVV10": -5.16, "rev-vdW-DF2": -4.6, "optB88-vdW": -4.55, "spread": "0.61 eV (12%)"}, "vibrations": "calculated", "desorption": {"log10_prefactor_per_second_at_400_C": 17.7, "log10_rate_constant_per_second": {"r²SCAN+rVV10": [-30.8, -20.0, -13.1], "rev-vdW-DF2": [-25.4, -15.7, -9.7], "optB88-vdW": [-24.9, -15.4, -9.3], "spread": [5.9, 4.6, 3.8]}}}, "fastest_reaction_by_r²SCAN+rVV10_at_400_C": {"equation": "MoO₂Cl₂ → MoO₂Cl* + Cl*", "doubts": ["Some of these results are doubtful; see the notes after them."], "sort": "scission of its Mo–Cl bond", "bader_charge_of_the_gas's_atoms_at_its_end_e": -1.77, "reaction_energy_eV": {"r²SCAN+rVV10": -5.53, "rev-vdW-DF2": -4.95, "optB88-vdW": -4.9, "spread": "0.63 eV (11%)"}, "vibrations": "calculated", "notes_on_the_results": {"doubts": ["No barrier was found on the path to its product, so its rate is an upper limit.", "Its reaction energy is that of a lower form of the product, to which no way was calculated."]}}, "other_reactions": [{"doubts": ["Some of these results are doubtful; see the notes after them."], "r²SCAN+rVV10": {"reaction_energy_eV": -6.31}, "notes_on_the_results": {"doubts": ["Another proposed path, which might be lower, came to nothing in DFT.", "One of its bonds parts where no saddle was located, so its saddle is that of another stage.", "Bonds other than its own changed too, and the energies include that.", "Its reaction energy is that of a lower form of the product, to which no way was calculated."]}}], "notes_on_the_results": {"doubts": ["The bound molecule has a bond far longer than in the gas (Mo–Cl, by 20%), so it's only loosely called whole."]}}, "HfO₂": {"cell": "1.19 nm², 105 atoms before the gas, 1×1 k-points and 540 eV", "doubts": ["Some of these results are doubtful; see the notes after them."], "whole_molecule": {"held_by": "2 bonds between its Mo and the face's O, 1 bond between its O and the face's Hf, 1 hydrogen bond between its Cl and the face's H and 1 hydrogen bond between its O and the face's H", "shortest_distances_Å": {"its Mo to the face's O": 2.07, "its O to the face's Hf": 2.21, "its Cl to the face's H": 2.14}, "its_most_stretched_bond": "Mo–Cl, by 9%", "bader_charge_of_the_bound_molecule_e": -0.22, "binding_energy_eV": {"r²SCAN+rVV10": -1.92, "rev-vdW-DF2": -1.5, "optB88-vdW": -1.7, "HSE06-D3(BJ)": -1.88, "ωB97M-V": -1.86, "spread": "0.42 eV (22%)"}, "vibrations": "calculated", "desorption": {"log10_prefactor_per_second_at_400_C": 18.1, "log10_rate_constant_per_second": {"r²SCAN+rVV10": [0.8, 4.7, 7.1], "rev-vdW-DF2": [4.8, 7.8, 9.7], "optB88-vdW": [3.0, 6.4, 8.5], "HSE06-D3(BJ)": [1.3, 5.0, 7.4], "ωB97M-V": [1.4, 5.1, 7.5], "spread": [4.0, 3.1, 2.6]}}}, "fastest_reaction_by_r²SCAN+rVV10_at_400_C": {"equation": "O–H* + MoO₂Cl₂ → O–MoO₂Cl* + HCl", "doubts": ["Some of these results are doubtful; see the notes after them."], "sort": "exchange of its Cl with the face's O–H", "lengths_at_its_top_Å": {"O–H, parting": 1.37, "H–Cl, forming": 1.44, "Mo–O, forming": 1.89}, "reaction_energy_with_the_by_product_in_the_gas_eV": {"r²SCAN+rVV10": -1.02, "rev-vdW-DF2": -0.77, "optB88-vdW": -0.89, "HSE06-D3(BJ)": -1.1, "ωB97M-V": -1.01, "spread": "0.33 eV (32%)"}, "the_same_with_the_product_settled_to_a_lower_form_which_the_rates_do_not_use_eV": {"r²SCAN+rVV10": -1.22, "rev-vdW-DF2": -0.93, "optB88-vdW": -1.05, "HSE06-D3(BJ)": -1.31, "ωB97M-V": -1.21, "spread": "0.38 eV (31%)"}, "desorption_barrier_of_the_by_product_eV": {"r²SCAN+rVV10": 0.36, "rev-vdW-DF2": 0.33, "optB88-vdW": 0.36, "HSE06-D3(BJ)": 0.38, "ωB97M-V": 0.28, "spread": "0.10 eV (28%)"}, "vibrations": "calculated", "log10_prefactor_per_second_at_400_C": 12.4, "notes_on_the_results": {"doubts": ["An approximate top stands in for its transition state, so its rate is rough.", "Its top is a saddle that a separate search of ours found, and wasn't converged again here."]}}, "other_reactions": [{"equation": "MoO₂Cl₂ → MoO₂Cl* + Cl*", "doubts": ["Some of these results are doubtful; see the notes after them."], "r²SCAN+rVV10": {"reaction_energy_eV": -1.87}, "notes_on_the_results": {"doubts": ["At 400 °C its product mostly falls back.", "One of its bonds parts where no saddle was located, so its saddle is that of another stage.", "Its saddle is very loose, or another motion's."]}}, {"equation": "O–H* + MoO₂Cl₂ → O–MoOCl₂(OH)*", "doubts": ["Some of these results are doubtful; see the notes after them."], "r²SCAN+rVV10": {"reaction_energy_eV": -1.96}, "notes_on_the_results": {"doubts": ["At 400 °C its product mostly falls back.", "Its reaction energy is that of a lower form of the product, to which no way was calculated."]}}], "notes_on_the_results": {"doubts": ["D3's coefficients for Mo switch near these structures, by a step of about 0.09 eV for each such atom, so HSE06-D3(BJ)'s values are less sure."]}}}, "inhibitor_on_the_clean_surfaces": {"W(110)": {"cell": "1.13 nm², 64 atoms before the gas, 3×3 k-points and 510 eV", "whole_molecule": {"held_by": "2 bonds between its N and the face's W", "shortest_distances_Å": {"its N to the face's W": 2.38}, "its_most_stretched_bond": "Si–N, by 5%", "bader_charge_of_the_bound_molecule_e": -0.11, "binding_energy_eV": {"r²SCAN+rVV10": -1.95, "rev-vdW-DF2": -1.6, "optB88-vdW": -1.61, "spread": "0.35 eV (18%)"}, "vibrations": "calculated", "desorption": {"log10_prefactor_per_second_at_400_C": 20.6, "log10_rate_constant_per_second": {"r²SCAN+rVV10": [2.9, 6.9, 9.3], "rev-vdW-DF2": [6.2, 9.4, 11.4], "optB88-vdW": [6.1, 9.4, 11.4], "spread": [3.3, 2.5, 2.1]}}}, "fastest_reaction_by_r²SCAN+rVV10_at_400_C": {"equation": "SiMe₂(NMe₂)₂ → C₆H₁₇N₂Si* + H*, by C–H scission", "doubts": ["Some of these results are doubtful; see the notes after them."], "sort": "scission of one of its C–H bonds", "lengths_at_its_top_Å": {"C–H, parting": 1.41}, "bader_charge_of_the_gas's_atoms_at_its_end_e": -0.96, "vibrations": "calculated and estimated", "log10_prefactor_per_second_at_400_C": 12.5, "notes_on_the_results": {"doubts": ["By r²SCAN+rVV10 at 400 °C its H could return within a second, so its rate holds only if that H is carried off."]}}, "other_reactions": [{"equation": "SiMe₂(NMe₂)₂ → SiMe₂(NMe₂)* + NMe₂*", "doubts": ["Some of these results are doubtful; see the notes after them."], "notes_on_the_results": {"doubts": ["On its path the molecule comes near its periodic image, so the values include that contact.", "Its reaction energy is that of a lower form of the product, to which no way was calculated."]}}]}, "HfO₂": {"cell": "1.19 nm², 105 atoms before the gas, 1×1 k-points and 540 eV", "whole_molecule": {"held_by": "1 bond between its N and the face's Hf", "shortest_distances_Å": {"its N to the face's Hf": 2.64}, "its_most_stretched_bond": "Si–N, by 5%", "bader_charge_of_the_bound_molecule_e": 0.03, "binding_energy_eV": {"r²SCAN+rVV10": -1.23, "rev-vdW-DF2": -0.95, "optB88-vdW": -1.27, "HSE06-D3(BJ)": -1.35, "ωB97M-V": -1.39, "spread": "0.44 eV (36%)"}, "vibrations": "calculated", "desorption": {"log10_prefactor_per_second_at_400_C": 19.6, "log10_rate_constant_per_second": {"r²SCAN+rVV10": [9.3, 11.6, 13.1], "rev-vdW-DF2": [12.0, "at once", "at once"], "optB88-vdW": [9.0, 11.4, 12.9], "HSE06-D3(BJ)": [8.1, 10.7, 12.3], "ωB97M-V": [7.8, 10.5, 12.1], "spread": [4.2, null, null]}}}, "fastest_reaction_by_r²SCAN+rVV10_at_400_C": {"equation": "O–H* + SiMe₂(NMe₂)₂ → O–SiMe₂(NMe₂)* + HNMe₂", "sort": "exchange of its NMe₂ with the face's O–H", "lengths_at_its_top_Å": {"O–H, parting": 1.02, "H–N, forming": 1.61, "Si–O, forming": 2.42}, "reaction_energy_with_the_by_product_in_the_gas_eV": {"r²SCAN+rVV10": -1.39, "rev-vdW-DF2": -1.27, "optB88-vdW": -1.4, "HSE06-D3(BJ)": -1.47, "ωB97M-V": -1.35, "spread": "0.20 eV (14%)"}, "desorption_barrier_of_the_by_product_eV": {"r²SCAN+rVV10": 0.76, "rev-vdW-DF2": 0.74, "optB88-vdW": 0.87, "HSE06-D3(BJ)": 0.85, "ωB97M-V": 0.75, "spread": "0.13 eV (17%)"}, "vibrations": "calculated", "log10_prefactor_per_second_at_400_C": 10.9}, "other_reactions": [{"equation": "SiMe₂(NMe₂)₂ → SiMe₂(NMe₂)* + NMe₂*", "doubts": ["Some of these results are doubtful; see the notes after them."], "notes_on_the_results": {"doubts": ["At 400 °C its product mostly falls back.", "Its reaction energy is that of a lower form of the product, to which no way was calculated."]}}]}}, "inhibitor_layers": {"W(110)": {"form": "a layer of SiC₄H₁₂N and C₂H₆N from SiMe₂(NMe₂)₂, held by Si–W and N–W bonds (SiMe₂(NMe₂)₂ → SiC₄H₁₂N* + C₂H₆N*)", "molecules_in_the_cell": 2, "molecules_per_nm2": 1.3, "height_Å": 4.6, "bonds_to_the_face_of_its_largest_fragment": {"Si–W": {"for_each_molecule": 2.0, "mean_Å": 2.73}, "N–W": {"for_each_molecule": 1.0, "mean_Å": 2.28}}, "share_of_the_face_hidden_from_above": 0.83, "widest_opening_from_above_Å": 2.0, "widest_opening_with_one_missing_Å": 6.2, "energy_of_adding_the_first_eV": {"r²SCAN+rVV10": -3.34, "rev-vdW-DF2": -3.0, "optB88-vdW": -2.93, "spread": "0.41 eV (12%)"}, "loss_by_heat": {"equation": "C₄H₁₂NSi* → CH₃* + C₃H₉NSi*", "doubts": ["Only the scission of one of each molecule's Si–C bonds was searched. Its other bonds may part far sooner.", "Some of these results are doubtful; see the notes after them."], "reaction_energy_eV": {"r²SCAN+rVV10": 0.48, "rev-vdW-DF2": 0.46, "optB88-vdW": 0.49, "spread": "0.03 eV (6%)"}, "vibrations": "calculated and estimated", "log10_rate_of_crossing_its_top_per_molecule_per_second": {"r²SCAN+rVV10": [5.9, 7.4, 8.4], "rev-vdW-DF2": [6.0, 7.5, 8.5], "optB88-vdW": [5.7, 7.3, 8.4], "spread": [0.3, 0.2, 0.1]}, "notes_on_the_results": {"doubts": ["By r²SCAN+rVV10 at 400 °C its product mostly falls back, so its rate of crossing is an upper limit on its decomposing by this path.", "In C₄H₁₂NSi* → CH₃* + C₃H₉NSi* nothing was followed to the gas. Its products lie where the path ended, which may be far above their lowest places. So the molecule may decompose nearly as fast as it crosses that top."]}}}, "HfO₂": {"form": "a layer of SiC₄H₁₂N from SiMe₂(NMe₂)₂, held by Si–O bonds, in place of some of the face's H (SiMe₂(NMe₂)₂ + H* → SiC₄H₁₂N* + C₂H₇N)", "molecules_in_the_cell": 2, "molecules_per_nm2": 1.7, "height_Å": 3.8, "bonds_to_the_face": {"Si–O": {"for_each_molecule": 1.0, "mean_Å": 1.63}}, "hydrogen_bonds": {"the face's O–H to its N": {"for_each_molecule": 1.0, "mean_Å": 1.73}}, "share_of_the_face_hidden_from_above": 0.65, "widest_opening_from_above_Å": 3.9, "widest_opening_with_one_missing_Å": 8.4, "face's_protons_left_in_the_cell": {"O–H": 6}, "energy_of_adding_the_first_eV": {"r²SCAN+rVV10": -1.39, "rev-vdW-DF2": -1.26, "optB88-vdW": -1.4, "HSE06-D3(BJ)": -1.47, "ωB97M-V": -1.35, "spread": "0.21 eV (15%)"}, "loss_by_heat": {"equation": "C₄H₁₂NOSi* + H* → C₄H₁₃NOSi", "note": "In r²SCAN+rVV10 its top is crossed far faster than this, and the rate is set by the escape of what leaves.", "reaction_energy_with_the_by_product_adsorbed_eV": {"r²SCAN+rVV10": 0.96, "rev-vdW-DF2": 1.02, "optB88-vdW": 0.99, "HSE06-D3(BJ)": 0.99, "ωB97M-V": 0.86, "spread": "0.16 eV (17%)"}, "reaction_energy_with_the_by_product_in_the_gas_eV": {"r²SCAN+rVV10": 2.64, "optB88-vdW": 2.71, "HSE06-D3(BJ)": 2.67, "ωB97M-V": 2.68}, "vibrations": "calculated", "log10_rate_per_molecule_per_second": {"r²SCAN+rVV10": [-5.6, -0.2, 3.3], "rev-vdW-DF2": [-3.6, 1.4, 4.4], "optB88-vdW": [-6.2, -0.6, 2.9], "HSE06-D3(BJ)": [-5.9, -0.3, 3.1], "ωB97M-V": [-6.0, -0.4, 3.1], "spread": [2.6, 2.0, 1.5]}}, "loss_by_H₂": {"equation": "C₄H₁₂NOSi* + H₂ → C₄H₁₃NOSi + H*", "reaction_energy_with_the_by_product_in_the_gas_eV": {"r²SCAN+rVV10": 2.49, "rev-vdW-DF2": 2.38, "optB88-vdW": 2.64, "HSE06-D3(BJ)": 2.46, "ωB97M-V": 2.4, "spread": "0.26 eV (10%)"}, "vibrations": "calculated", "log10_rate_per_molecule_per_second": {"r²SCAN+rVV10": [-14.7, -9.4, -6.4], "rev-vdW-DF2": [-13.7, -8.7, -6.2], "optB88-vdW": [-16.2, -10.5, -7.0], "HSE06-D3(BJ)": [-14.4, -9.1, -6.0], "ωB97M-V": [-13.8, -8.9, -6.4], "spread": [2.5, 1.8, 1.0]}}}}, "precursor_on_a_full_layer": {"W(110)": {"note": "These take the layer as given, though r²SCAN+rVV10 doesn't show it to stay at 250 or 400 or 550 °C.", "cell": "1.48 nm², with 138 atoms in the slab and its layer, 2×2 k-points and a cutoff of 540 eV", "not_searched": ["No further reaction was searched, since in the learned potential the precursor reacts freely with the face itself."], "whole_molecule": {"held_by": "bonding of its Mo to the face's W, bonding of its O to the face's W and bonding of its Cl to the face's W", "shortest_distances_Å": {"its O to the face's W": 2.08, "its Mo to the face's W": 2.5}, "height_of_its_Mo_above_the_undisturbed_layer's_highest_heavy_atom_Å": -1.5, "bader_charge_of_the_bound_molecule_e": -2.35, "binding_energy_eV": {"r²SCAN+rVV10": -3.56, "rev-vdW-DF2": -2.92, "optB88-vdW": -2.95, "spread": "0.64 eV (18%)"}, "vibrations": "estimated", "desorption": {"log10_prefactor_per_second_at_400_C": 18.0, "log10_rate_constant_per_second": {"r²SCAN+rVV10": [-15.1, -7.7, -3.0], "rev-vdW-DF2": [-8.9, -2.9, 0.9], "optB88-vdW": [-9.2, -3.1, 0.7], "spread": [6.2, 4.8, 3.9]}}}, "fastest_reaction_by_r²SCAN+rVV10_at_400_C": {"equation": "MoO₂Cl₂ → MoO₂Cl* + Cl*", "doubts": ["Some of these results are doubtful; see the notes after them."], "sort": "scission of its Mo–Cl bond", "vibrations": "from the clean face and estimated", "notes_on_the_results": {"doubts": ["No barrier was found on the path to its product, so its rate is an upper limit.", "That nothing hinders its way from the gas is the learned potential's finding alone.", "Other bonds changed too, or an inhibitor was pushed up, and the energies include that."]}}}, "HfO₂": {"note": "These take the layer as given, though r²SCAN+rVV10 doesn't show it to stay at 550 °C.", "cell": "1.19 nm², with 139 atoms in the slab and its layer, 1×1 k-points and a cutoff of 540 eV", "doubts": ["Some of these results are doubtful; see the notes after them."], "not_searched": ["The clean face's reaction O–H* + MoO₂Cl₂ → O–MoOCl₂(OH)* wasn't searched here."], "whole_molecule": {"held_by": "bonding of its Mo to the face's O, bonding of its O to the face's Hf and bonding of its Cl to the face's Hf", "shortest_distances_Å": {"its Mo to the face's O": 2.05, "its O to the face's Hf": 2.22}, "height_of_its_Mo_above_the_undisturbed_layer's_highest_heavy_atom_Å": -3.1, "bader_charge_of_the_bound_molecule_e": -0.25, "binding_energy_eV": {"r²SCAN+rVV10": -1.68, "rev-vdW-DF2": -1.36, "optB88-vdW": -1.65, "HSE06-D3(BJ)": -1.73, "spread": "0.37 eV (22%)"}, "vibrations": "estimated", "desorption": {"log10_prefactor_per_second_at_400_C": 18.8, "log10_rate_constant_per_second": {"r²SCAN+rVV10": [2.7, 6.3, 8.6], "rev-vdW-DF2": [5.8, 8.7, 10.6], "optB88-vdW": [3.0, 6.6, 8.8], "HSE06-D3(BJ)": [2.2, 6.0, 8.3], "spread": [3.6, 2.7, 2.3]}}}, "other_reactions": [{"equation": "MoO₂Cl₂ → MoO₂Cl* + Cl*", "doubts": ["Some of these results are doubtful; see the notes after them."], "notes_on_the_results": {"doubts": ["Its top is a constrained structure, and no saddle.", "At 400 °C its product mostly falls back.", "No top was located before its product, and none is given. A constrained structure beyond that product stands in for one in its rates, which would be about the same without it.", "Other bonds changed too, or an inhibitor was pushed up, and the energies include that."]}}, {"equation": "O–[C₄H₁₂NSi]* + MoO₂Cl₂ → O–MoOCl₂(O[C₄H₁₂NSi])*, where the inhibitor's group is in square brackets", "doubts": ["Some of these results are doubtful; see the notes after them."], "notes_on_the_results": {"doubts": ["Its saddle wasn't followed down to the reactants and the products."]}}], "notes_on_the_results": {"doubts": ["Other bonds changed too, or an inhibitor was pushed up, and the energies include that.", "D3's coefficients for Mo switch near these structures, by a step of about 0.13 eV for each such atom, so HSE06-D3(BJ)'s values are less sure."]}}}, "precursor_on_a_layer_with_one_molecule_missing": {"W(110)": {"note": "These take the layer as given, though r²SCAN+rVV10 doesn't show it to stay at 250 or 400 or 550 °C.", "cell": "1.48 nm², with 111 atoms in the slab and its layer, 2×2 k-points and a cutoff of 540 eV", "not_searched": ["No further reaction was searched, since in the learned potential the precursor reacts freely with the face itself."], "whole_molecule": {"held_by": "bonding of its Mo to the face's W, bonding of its O to the face's W and bonding of its Cl to the face's W", "shortest_distances_Å": {"its O to the face's W": 1.95, "its Mo to the face's W": 2.55}, "height_of_its_Mo_above_the_undisturbed_layer's_highest_heavy_atom_Å": -1.4, "bader_charge_of_the_bound_molecule_e": -1.92, "binding_energy_eV": {"r²SCAN+rVV10": -4.54, "rev-vdW-DF2": -4.0, "optB88-vdW": -4.01, "spread": "0.54 eV (12%)"}, "vibrations": "estimated", "desorption": {"log10_prefactor_per_second_at_400_C": 18.0, "log10_rate_constant_per_second": {"r²SCAN+rVV10": [-24.6, -15.0, -9.0], "rev-vdW-DF2": [-19.4, -11.0, -5.8], "optB88-vdW": [-19.5, -11.1, -5.8], "spread": [5.2, 4.0, 3.2]}}}, "fastest_reaction_by_r²SCAN+rVV10_at_400_C": {"equation": "MoO₂Cl₂ → MoO₂Cl* + Cl*", "doubts": ["Some of these results are doubtful; see the notes after them."], "sort": "scission of its Mo–Cl bond", "vibrations": "from the clean face and estimated", "notes_on_the_results": {"doubts": ["No barrier was found on the path to its product, so its rate is an upper limit.", "That nothing hinders its way from the gas is the learned potential's finding alone."]}}, "other_reactions": [{"equation": "MoO₂Cl₂ → its products* (Mo–Cl parted)", "doubts": ["Some of these results are doubtful; see the notes after them."], "notes_on_the_results": {"doubts": ["No barrier was found.", "That nothing hinders its way from the gas is the learned potential's finding alone."]}}]}, "HfO₂": {"note": "These take the layer as given, though r²SCAN+rVV10 doesn't show it to stay at 550 °C.", "cell": "1.19 nm², with 122 atoms in the slab and its layer, 1×1 k-points and a cutoff of 540 eV", "doubts": ["Some of these results are doubtful; see the notes after them."], "not_searched": ["The clean face's reaction O–H* + MoO₂Cl₂ → O–MoOCl₂(OH)* wasn't searched here."], "whole_molecule": {"held_by": "bonding of its Mo to the face's O, bonding of its O to the face's Hf and bonding of its Cl to the face's Hf", "shortest_distances_Å": {"its Mo to the face's O": 2.06, "its O to the face's Hf": 2.21}, "height_of_its_Mo_above_the_undisturbed_layer's_highest_heavy_atom_Å": -3.0, "bader_charge_of_the_bound_molecule_e": -0.25, "binding_energy_eV": {"r²SCAN+rVV10": -1.54, "rev-vdW-DF2": -1.25, "optB88-vdW": -1.5, "HSE06-D3(BJ)": -1.58, "spread": "0.33 eV (21%)"}, "vibrations": "estimated", "desorption": {"log10_prefactor_per_second_at_400_C": 18.8, "log10_rate_constant_per_second": {"r²SCAN+rVV10": [4.1, 7.4, 9.5], "rev-vdW-DF2": [6.8, 9.5, 11.2], "optB88-vdW": [4.4, 7.7, 9.7], "HSE06-D3(BJ)": [3.7, 7.1, 9.2], "spread": [3.1, 2.4, 2.0]}}}, "other_reactions": [{"equation": "MoO₂Cl₂ → MoO₂Cl* + Cl*", "doubts": ["Some of these results are doubtful; see the notes after them."], "notes_on_the_results": {"doubts": ["Its top is a constrained structure, and no saddle.", "At 400 °C its product mostly falls back.", "No top was located before its product, and none is given. A constrained structure beyond that product stands in for one in its rates, which would be about the same without it."]}}, {"equation": "O–[C₄H₁₂NSi]* + MoO₂Cl₂ → O–MoO₂Cl* + [C₄H₁₂NSi]Cl, where the inhibitor's group is in square brackets", "r²SCAN+rVV10": {"reaction_energy_with_the_by_product_in_the_gas_eV": 0.17}}], "notes_on_the_results": {"doubts": ["Other bonds changed too, or an inhibitor was pushed up, and the energies include that.", "D3's coefficients for Mo switch near these structures, by a step of about 0.12 eV for each such atom, so HSE06-D3(BJ)'s values are less sure."]}}}, "comparison": {"about": "These are calculated steps on ideal slabs, and no forecast of whether or where a film grows, even where the methods agree. A rule that we built on such steps called 22 of 50 published cases of selective deposition rightly (44%), where always saying “no selectivity” gets 25. What follows comes from the same states as the rates above. The precursor's uptake is how often an empty site gains it for at least a second. Where the bound molecule stays that long, every collision is assumed to count, less any that a calculated saddle before that state turns back. Otherwise it's the collisions times the chance of its likeliest reaction that leaves its central atom there. It has a range where a product can fall back or carry that atom off, or where the whole molecule, if it ignored its neighbours, would fill most sites but leaves within a second, as the further step that uses that state up takes a second or no time. Where r²SCAN+rVV10 has a by-product leave within that second, its calculated exit is the further step, and gives no range. By our own criterion the inhibitor stays where a lone molecule takes the layer's form within 100 s at 100 Pa, and then can't return to the gas within a second. A form that loses an H to a metal, or an acidic one to a bare metallic nitride's N or a metal's adsorbed O (whose hop to the metal is assumed), stays instead unless it's over 0.2 eV uphill in free energy, with that H adsorbed or gone as H₂ at 0.1 Pa, and always where we lack the H's energy. The layer is then taken to be complete, unless heat removes one of its molecules, or takes one over the top of a scission on a metal (other than a β hydrogen's), within a second, which may only thin it, and the precursor then has no rate. Nor has it where a form that wouldn't last crosses such a top, or loses one of two fragments other than H, sooner than it returns to the gas. Otherwise, where no form stays the surface is taken to be clean, though a few molecules may still break there, and where only another form does, whose layer wasn't calculated, the precursor has no rate. A layer is full by our own cut-off on what a further molecule gains, and a missing molecule's site is as it was before the inhibitor came. Further bonds, cross-links and reactions of a molecule's leftover ligands are left out, and only a few sorts of loss were searched. A form that has given off a by-product is assumed not to return, though on a hydroxylated oxide it might, by taking a neighbouring OH's proton.", "the_inhibitor's_fate": {"W(110)": {"note": "These leave out a possible way of decomposing, which wasn't searched.", "r²SCAN+rVV10": ["thins or decomposes", "thins or decomposes", "stays in another form"], "rev-vdW-DF2": ["thins or decomposes", "thins or decomposes", "stays in another form"], "optB88-vdW": ["thins or decomposes", "thins or decomposes", "stays in another form"]}, "HfO₂": {"r²SCAN+rVV10": ["stays", "stays", "thins or decomposes"], "rev-vdW-DF2": ["stays", "thins or decomposes", "thins or decomposes"], "optB88-vdW": ["stays", "stays", "thins or decomposes"], "HSE06-D3(BJ)": ["stays", "stays", "thins or decomposes"], "ωB97M-V": ["stays", "stays", "thins or decomposes"]}}, "log10_of_the_precursor's_uptake_on_W(110)_over_that_on_HfO₂": {"without the inhibitor": {"r²SCAN+rVV10": [0.0, 0.0, 0.0], "rev-vdW-DF2": [0.0, 0.0, 0.1], "optB88-vdW": [0.0, 0.0, 0.0], "spread": [0.0, 0.0, 0.1]}}, "at_400_C": {"the inhibitor": "By r²SCAN+rVV10, on W(110) the inhibitor thins or decomposes, and on HfO₂ it stays. On W(110) heat breaks up a better-held molecule of the layer in very roughly 10^-7 s (C₄H₁₂NSi* → CH₃* + C₃H₉NSi*, +0.5 eV), though its fragments may rejoin. What that leaves can differ from the calculated gap. On HfO₂ heat removes a better-held molecule of the layer in about 10^0 s (C₄H₁₂NOSi* + H* → C₄H₁₃NOSi, +2.6 eV). What that leaves can differ from the calculated gap. On HfO₂ one more molecule would still lower the free energy, by about 0.7 eV, so a real layer may be denser, and may block better. On HfO₂ each of its molecules keeps a reactive group on its Si, whose further reactions are left out. By rev-vdW-DF2, on HfO₂ it thins or decomposes.", "without the inhibitor": "By r²SCAN+rVV10, on W(110) the precursor binds by 5.2 eV and stays, and is assumed to be taken up at every collision, which is an upper limit, as any barrier on its way in is left out. On W(110) its bound state already has a bond far longer than in the gas, and so is partly reacted. On HfO₂ the precursor is taken up by reacting (O–H* + MoO₂Cl₂ → O–MoO₂Cl* + HCl), at very roughly 10^4 s⁻¹. On HfO₂ the top is approximate, so the rate is rough. Its calculated uptake is within tenfold on the two by all 3 methods. It's over 1 s⁻¹ on both by all 3 methods."}}}